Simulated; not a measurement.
{"subject": "A step of wet etching: the In–As bond of In(OH)₂(H₂O)–AsH₂, attacked in water by water, with 4 further water molecules", "context": "The cluster is a free molecule that stands for one site of InAs, with no lattice to hold it. A metal starts with at most four neighbours here, fewer than it has in many solids, and so may react far more easily than its film. Its levels include its uptake of water, which is taken to be fast, so they aren't like for like with a nonmetal's. It can take up only the case's own few waters, which it shares with any second metal, so it may still have too few. The etchant is met in rinses and every aqueous bath. Clusters and etchants are crossed systematically, so this needn't be a workable etch, and one step's rate isn't a film's etch rate.", "cluster_smiles": "[OH][In:1]([OH])(<-[OH2])[AsH2:2]", "etchant_smiles": "[OH2:3]", "numbered_atoms": "1 is the centre, 2 leaves it, and 3 or an atom like it attacks. Protons on N, O, S and halogens are free to move, so the names are of the starting forms.", "total_charge": 0, "method": {"search": "A learned potential (OrbMol-v2), with a correction for the solvent that we fitted to DFT, searched at random for the complexes, intermediates and saddles, with protons passing directly or by way of the other molecules. It kept only paths on which the named etchant breaks the named bond, though a water may bind the centre too, and which leave the cluster's other bonds whole. So an attack by another of the molecules, on another bond or on a capping group may be faster. Most of that search ran on a quicker network that we taught to copy the potential, which then refined the lowest. A second search tried more of the waters on each metal, and other ways of sharing them and their protons, at the minima and saddles of the likelier paths, and a third did so again at those that then seemed to decide the barrier. DFT converged those that seemed clearly lower, and ωB97M-V chose among them. B3LYP-D4 binds each of a metal's ligands about 10 kJ/mol more weakly than ωB97M-V. That, and its liking for H₃O⁺, were then allowed for in choosing those forms, the paths and the side wells. All structures are closed shells, so no path by way of radicals, or of the solid's own electrons and holes, was searched.", "structures_and_vibrations": "B3LYP-D4 in PySCF, in a C-PCM continuum of water with SMD's radii (but at least 2 Å for metals), then converged the lowest candidates, followed each saddle downhill to both its ends by relaxations in short steps, and gave the vibrations, by differences of its forces. Its basis is def2-SVP on H to F, and def2-TZVP on heavier atoms without the main groups' f functions, with diffuse functions on N, chalcogens and halogens. Every structure, vibration and energy here is from DFT or beyond. ", "energies": "Final energies are single points by PySCF, in the def2-TZVPD basis with density fitting, in SMD's continuum of water at 25 °C, with SMD18's radii for Br and I and at least 2 Å for each metal. Elements past Kr have def2's scalar-relativistic core potentials, and there is no other relativity, no spin–orbit coupling and no counterpoise correction. The second continuum is C-PCM, with 1.2 times the van der Waals radii (1.32 Å for H, and at least 2.4 Å for metals) and no surface tensions. The values in a vacuum are on the same structures. There most ions with two or more negative charges don't bind their last electrons, which only the basis holds in. CCSD(T) is a composite estimate of its basis limit in a vacuum, with ωB97M-V's solvation energy added: Hartree–Fock in quadruple zeta, MP2's correlation extrapolated from triple and quadruple zeta (both by PySCF), and Psi4's DLPNO-CCSD(T) less its local MP2 in triple zeta, with its normal cut-offs, but for a tight one on pairs and looser ones on triples. The bases are jun-cc-pV(n+d)Z for H, B to F and Al to Cl, cc-pwCVnZ for the d block, and aug-cc-pwCVnZ less its highest diffuse shell for the heavier p block, with core potentials from Cu on. The d block's outer cores and the heavier p block's d shells are correlated, and other cores are frozen. On 14 small reactions of ours, the local approximation was 0.014 eV (0.6% of their mean size) from canonical CCSD(T) on average, and at most 0.04 eV (3%), and bound every complex a little too weakly.", "charges_and_bond_orders": "Charges, Wiberg's bond orders (both in intrinsic atomic orbitals) and frontier levels are ωB97M-V's in SMD. Atoms are numbered by their lines in that point's own structure, and angles are in degrees.", "free_energies": "A free energy adds to each method's energy the zero-point and thermal terms of a rigid rotor and harmonic oscillator, with Grimme's free-rotor entropy for soft modes, at 1 mol/L. Each state is the lowest arrangement that was found for it, with no symmetry number or entropy of conformers, so values are for one bond. Changes of conformer and of hydrogen bonds, the moves of protons away from an intermediate's centre or within the reactants' and products' complexes, and a metal's uptake of water are all taken to be fast.", "barriers_and_rates": "The barrier is the largest rise in free energy along the path, from the separate reactants, their complex, or any intermediate that is reached before that rise's top. B3LYP-D4, with estimated thermal terms, judges which minima off the path are so reached. But where such a minimum seemed deep enough to raise the barrier, and its way in lay within about 30 kJ/mol of that top, ωB97M-V at 25 °C settles it for all methods. Every method's barrier is along the path that is lowest by ωB97M-V, which needn't be its own lowest. Rates are Eyring's, with no tunnelling or recrossing. The continuum is that of pure water at 25 °C at every temperature, which is a rough stand-in for a hot or concentrated bath, and its own entropy is counted in the energy. Bringing molecules together costs a gas's entropy here, so a barrier from the separate reactants probably grows too fast with temperature, by roughly 15 kJ/mol in 100 K, and these rates give no reliable activation energy."}, "known_errors": "These calculations missed their check against measurements, in every method. On 31 measured rates of molecules in water, ωB97M-V's barriers are 13 kJ/mol (17%) off on average, which is over a hundredfold in rate. It orders 49 of 53 clearly different pairs of molecules' rates rightly, but its differences are about as far off as the measured ones are large. Against 19 etch rates of Si, Ge and their compounds, each taken as one site's barrier, it's 27 kJ/mol (30%) off, and orders only 16 of 21 clear pairs rightly, so it doesn't predict selectivities. Its 22 activation energies are 30 kJ/mol (51%) too low on average. No molecule tested an oxidation, fluoride's attack on Si, or any bond of Si or Ge but Si–O, and nothing tested HfO₂, ZrO₂, a low-k film or any III–V compound but AlN. For metals, ωB97M-V's barriers are 15 kJ/mol (29%) too low on average for eight exchanges on dissolved Al and Ga. Against nine etch rates of metals' oxides they are 44 (54%) too low, and order only 8 of 14 clear pairs rightly. In our own tests, three new searches in place of the one, with an earlier and less thorough way of following them up, moved 102 barriers by 4 kJ/mol (6%) on average, 13 of them by over 10, and by at most 26. Converging and vibrating the structures again in a triple-zeta basis on every atom moved 21 smaller cases' barriers by 1.2 kJ/mol (1.4%) on average, and by at most 4. The forces leave out the grid's response. Adding it, on a finer grid, moved 34 structures' free energies by 0.3 kJ/mol on average (0.4% of a typical barrier), and by at most 3.", "separate_reactants": {"about": "The zero of every level is the cluster alone at 1 mol/L, and the etchant together with its waters at 11.1 mol/L, which is pure water's 55.3 shared among such clusters, each in the continuum. Its metal has taken up no more water there, so the other levels include any that it then binds.", "cluster": {"centre": "In2", "centre's_charge": 1.33, "centre's_neighbours": [{"atoms": "In2–As5", "group": "AsH₂, which leaves", "length_ang": 2.59, "bond_order": 0.94, "charge": -0.16}, {"atoms": "In2–O1", "group": "OH", "length_ang": 2.078, "bond_order": 0.55, "charge": -1.02, "hydrogen_bonds_accepted": 0, "angle_from_the_leaving_atom": 128}, {"atoms": "In2–O3", "group": "OH₂", "length_ang": 2.346, "bond_order": 0.23, "charge": -0.73, "hydrogen_bonds_accepted": 0, "angle_from_the_leaving_atom": 106}, {"atoms": "In2–O4", "group": "OH", "length_ang": 2.08, "bond_order": 0.55, "charge": -1.02, "hydrogen_bonds_accepted": 0, "angle_from_the_leaving_atom": 128}], "highest_filled_eV": -8.872, "lowest_empty_eV": 0.272}, "etchant_with_its_waters": {"molecules": "5 H₂O", "highest_filled_eV": -11.423, "imaginary_modes_counted_as_real_per_cm": ["6i"]}}, "mechanism": "hydrolysis, in which the metal's uptake of water isn't counted as a step of its own", "lowest_path_found": [{"point": "the reactants' complex", "molecules": "AsInH₆O₃ + 5 H₂O", "free_energy_at_25_C_kJ_per_mol": {"ωB97M-V": -7.7, "PBE0-D3(BJ)": -18.3, "r²SCAN-D4": -20.5, "LC-ωPBE-D3(BJ)": -9.8, "ωB97M-V in C-PCM": -19.3}, "energy_without_thermal_terms_by_ωB97M-V_kJ_per_mol": -74.4, "centre": "In2", "centre's_charge": 1.31, "centre's_neighbours": [{"atoms": "In2–As5", "group": "AsH₂, which leaves", "length_ang": 2.588, "bond_order": 0.96, "charge": -0.15}, {"atoms": "In2–O1", "group": "OH", "length_ang": 2.119, "bond_order": 0.46, "charge": -0.89, "hydrogen_bonds_accepted": 2, "angle_from_the_leaving_atom": 120}, {"atoms": "In2–O3", "group": "OH", "length_ang": 2.093, "bond_order": 0.52, "charge": -0.94, "hydrogen_bonds_accepted": 1, "angle_from_the_leaving_atom": 128}, {"atoms": "In2–O4", "group": "OH₂", "length_ang": 2.223, "bond_order": 0.33, "charge": -0.77, "hydrogen_bonds_accepted": 0, "angle_from_the_leaving_atom": 108}]}, {"point": "saddle 1", "what": "Between the two ends of its descents, H18 moves from O6 to As5.", "unstable_mode_per_cm": "924i", "that_mode_mostly_changes": ["O6–H18", "As5–H18"], "free_energy_at_25_C_kJ_per_mol": {"ωB97M-V": 93.6, "PBE0-D3(BJ)": 74.5, "r²SCAN-D4": 70.1, "LC-ωPBE-D3(BJ)": 73.6, "ωB97M-V in C-PCM": 100.2}, "energy_without_thermal_terms_by_ωB97M-V_kJ_per_mol": 39.4, "centre": "In2", "centre's_charge": 1.42, "centre's_neighbours": [{"atoms": "In2–As5", "group": "AsH₃, which leaves", "length_ang": 2.599, "bond_order": 0.73, "charge": 0.09}, {"atoms": "In2–O1", "group": "OH", "length_ang": 2.075, "bond_order": 0.58, "charge": -1.0, "hydrogen_bonds_accepted": 0, "angle_from_the_leaving_atom": 122}, {"atoms": "In2–O3", "group": "OH", "length_ang": 2.096, "bond_order": 0.51, "charge": -0.95, "hydrogen_bonds_accepted": 1, "angle_from_the_leaving_atom": 116}, {"atoms": "In2–O7", "group": "OH", "length_ang": 2.117, "bond_order": 0.46, "charge": -0.91, "hydrogen_bonds_accepted": 2, "angle_from_the_leaving_atom": 101}], "other_changing_bonds": [{"atoms": "As5–H18", "length_ang": 1.672, "bond_order": 0.66}, {"atoms": "O6–H18", "length_ang": 1.386, "bond_order": 0.28}]}, {"point": "intermediate 1", "what": "an intermediate with the bond whole, and no new group other than water on the metal", "molecules": "AsInH₈O₄ + 4 H₂O", "free_energy_at_25_C_kJ_per_mol": {"ωB97M-V": 39.2, "PBE0-D3(BJ)": 41.2, "r²SCAN-D4": 29.0, "LC-ωPBE-D3(BJ)": 28.4, "ωB97M-V in C-PCM": 42.0}, "energy_without_thermal_terms_by_ωB97M-V_kJ_per_mol": -18.5, "centre": "In2", "centre's_charge": 1.47, "centre's_neighbours": [{"atoms": "In2–As5", "group": "AsH₃, which leaves", "length_ang": 2.813, "bond_order": 0.47, "charge": 0.29}, {"atoms": "In2–O1", "group": "OH", "length_ang": 2.092, "bond_order": 0.51, "charge": -0.94, "hydrogen_bonds_accepted": 1, "angle_from_the_leaving_atom": 93}, {"atoms": "In2–O3", "group": "OH", "length_ang": 2.095, "bond_order": 0.51, "charge": -0.95, "hydrogen_bonds_accepted": 1, "angle_from_the_leaving_atom": 94}, {"atoms": "In2–O4", "group": "OH₂", "length_ang": 2.271, "bond_order": 0.29, "charge": -0.76, "hydrogen_bonds_accepted": 0, "angle_from_the_leaving_atom": 177}, {"atoms": "In2–O8", "group": "OH", "length_ang": 2.086, "bond_order": 0.52, "charge": -0.94, "hydrogen_bonds_accepted": 1, "angle_from_the_leaving_atom": 94}], "imaginary_modes_counted_as_real_per_cm": ["96i"]}, {"point": "saddle 2", "what": "Between the two ends of its descents, In2–As5 breaks.", "unstable_mode_per_cm": "41i", "that_mode_mostly_changes": ["In2–As5"], "free_energy_at_25_C_kJ_per_mol": {"ωB97M-V": 37.6, "PBE0-D3(BJ)": 49.9, "r²SCAN-D4": 29.5, "LC-ωPBE-D3(BJ)": 34.6, "ωB97M-V in C-PCM": 29.8}, "energy_without_thermal_terms_by_ωB97M-V_kJ_per_mol": -17.0, "note": "By ωB97M-V, with the thermal terms, it lies under a neighbouring minimum, and so is no barrier from that side.", "centre": "In2", "centre's_charge": 1.53, "centre's_neighbours": [{"atoms": "In2–As5", "group": "AsH₃, which leaves", "length_ang": 3.515, "bond_order": 0.15, "charge": 0.16}, {"atoms": "In2–O1", "group": "OH", "length_ang": 2.083, "bond_order": 0.52, "charge": -0.94, "hydrogen_bonds_accepted": 1, "angle_from_the_leaving_atom": 74}, {"atoms": "In2–O3", "group": "OH₂", "length_ang": 2.293, "bond_order": 0.28, "charge": -0.76, "hydrogen_bonds_accepted": 0, "angle_from_the_leaving_atom": 86}, {"atoms": "In2–O4", "group": "OH", "length_ang": 2.082, "bond_order": 0.52, "charge": -0.94, "hydrogen_bonds_accepted": 1, "angle_from_the_leaving_atom": 72}, {"atoms": "In2–O8", "group": "OH", "length_ang": 2.094, "bond_order": 0.51, "charge": -0.95, "hydrogen_bonds_accepted": 1, "angle_from_the_leaving_atom": 177}, {"atoms": "In2–O10", "group": "OH₂", "length_ang": 2.333, "bond_order": 0.25, "charge": -0.74, "hydrogen_bonds_accepted": 0, "angle_from_the_leaving_atom": 88}]}, {"point": "the products' complex", "molecules": "InH₇O₅ + AsH₃ + 3 H₂O", "free_energy_at_25_C_kJ_per_mol": {"ωB97M-V": 38.4, "PBE0-D3(BJ)": 49.2, "r²SCAN-D4": 32.0, "LC-ωPBE-D3(BJ)": 35.0, "ωB97M-V in C-PCM": 45.0}, "energy_without_thermal_terms_by_ωB97M-V_kJ_per_mol": -20.3, "centre": "In2", "centre's_charge": 1.58, "centre's_neighbours": [{"atoms": "In2–As5", "group": "AsH₃, which leaves", "length_ang": 4.107, "bond_order": 0.04, "charge": 0.12}, {"atoms": "In2–O1", "group": "OH", "length_ang": 2.077, "bond_order": 0.53, "charge": -0.94, "hydrogen_bonds_accepted": 1}, {"atoms": "In2–O3", "group": "OH", "length_ang": 2.106, "bond_order": 0.47, "charge": -0.9, "hydrogen_bonds_accepted": 2}, {"atoms": "In2–O4", "group": "OH₂", "length_ang": 2.307, "bond_order": 0.28, "charge": -0.76, "hydrogen_bonds_accepted": 0}, {"atoms": "In2–O7", "group": "OH₂", "length_ang": 2.332, "bond_order": 0.25, "charge": -0.74, "hydrogen_bonds_accepted": 0}, {"atoms": "In2–O8", "group": "OH", "length_ang": 2.057, "bond_order": 0.6, "charge": -1.0, "hydrogen_bonds_accepted": 0}], "imaginary_modes_counted_as_real_per_cm": ["56i"]}], "barrier": {"at_25_C_kJ_per_mol": {"ωB97M-V": 101.3, "PBE0-D3(BJ)": 92.8, "r²SCAN-D4": 90.6, "LC-ωPBE-D3(BJ)": 83.4, "ωB97M-V in C-PCM": 119.4}, "range_over_the_methods_kJ_per_mol": 36.0, "that_range_as_percent_of_ωB97M-V's_barrier": 36, "by_ωB97M-V_it_runs": "from the reactants' complex to saddle 1", "its_parts_by_ωB97M-V_kJ_per_mol": {"energy_in_a_vacuum": 163.5, "the_continuum": -49.7, "zero_point_energy": -15.0, "thermal_enthalpy": -1.7, "minus_T_times_entropy": 4.3}, "the_same_rise_by_the_structures'_B3LYP-D4_kJ_per_mol": 98.3}, "rates": [{"celsius": 25, "barrier_by_ωB97M-V_kJ_per_mol": 101.3, "log10_of_the_rate_per_second_in_pure_water": {"ωB97M-V": -5.0, "PBE0-D3(BJ)": -3.5, "r²SCAN-D4": -3.1, "LC-ωPBE-D3(BJ)": -1.8, "ωB97M-V in C-PCM": -8.1}}, {"celsius": 80, "barrier_by_ωB97M-V_kJ_per_mol": 105.5, "log10_of_the_rate_per_second_in_pure_water": {"ωB97M-V": -2.7, "PBE0-D3(BJ)": -1.0, "r²SCAN-D4": -0.6, "LC-ωPBE-D3(BJ)": 0.2, "ωB97M-V in C-PCM": -4.9}}, {"celsius": 160, "barrier_by_ωB97M-V_kJ_per_mol": 122.8, "log10_of_the_rate_per_second_in_pure_water": {"ωB97M-V": -1.9, "PBE0-D3(BJ)": 0.5, "r²SCAN-D4": 1.0, "LC-ωPBE-D3(BJ)": 0.6, "ωB97M-V in C-PCM": -2.6}}], "net_reaction": {"about": "That bond's reaction with the neutral reagent, between separate molecules in the continuum with no explicit water, each at 1 mol/L but for water, which is pure. Against eight measured equilibria, ωB97M-V's net reactions are 28 kJ/mol (109%) too favourable for the four in which HF replaces a borate's OH, and 6 (47%) off on average for the rest.", "smiles": "O + [OH][In]([OH])(<-[OH2])[AsH2] >> [AsH3] + [OH][In]([OH])([OH])<-[OH2]", "free_energy_at_25_C_kJ_per_mol": {"ωB97M-V": 39.3, "PBE0-D3(BJ)": 50.1, "r²SCAN-D4": 41.3, "LC-ωPBE-D3(BJ)": 35.0, "CCSD(T)": 39.5, "ωB97M-V in C-PCM": 41.1}, "energy_without_thermal_terms_by_ωB97M-V_kJ_per_mol": 62.0}, "other_saddles_or_held_points": {"about": "These are the structures' own B3LYP-D4 energies, with no thermal terms, above the reactants' complex. None is on the paths above.", "list": [{"between": ["the reactants' complex", "an intermediate with the bond broken, and no new group other than water on the metal"], "is_a_saddle": false, "energy_kJ_per_mol": 166.9, "changing_bonds_ang": ["In–As 4.21"]}, {"between": ["the reactants' complex", "the products' complex"], "is_a_saddle": true, "energy_kJ_per_mol": 171.8, "changing_bonds_ang": ["As–H 1.86", "O–H 1.21"]}]}, "starts_in_the_search": 10002, "series": ["In(OH)₂(H₂O) bound to an element of group V, in which what changes is the group that leaves", "M(OH)₂(H₂O)–AsH₂, in which what changes is the element M", "In(OH)₂(H₂O)–AsH₂ with each etchant"], "structures_ang": {"the separate cluster": ["O -0.539 2.284 -0.703", "In -0.107 0.570 0.389", "O -0.529 -0.839 -1.438", "O -1.982 0.349 1.265", "As 2.180 -0.184 1.342", "H 0.273 2.638 -1.095", "H -0.407 -1.780 -1.226", "H -1.444 -0.767 -1.762", "H -1.946 -0.334 1.951", "H 2.767 -0.292 -0.064", "H 1.734 -1.646 1.341"], "the reactants' complex": ["O 0.957 1.085 -0.722", "In 0.578 -0.980 -1.005", "O -1.138 -0.902 -2.200", "O -0.436 -1.220 0.958", "As 2.543 -2.661 -1.117", "O -2.416 0.524 1.189", "O -0.823 2.648 0.486", "O 1.422 -0.714 2.818", "O -3.503 -0.313 -1.182", "O 2.663 1.178 1.324", "H 1.339 1.475 -1.524", "H -1.181 -1.689 -2.765", "H 0.219 -1.069 1.698", "H -1.186 -0.563 1.094", "H 3.232 -1.851 -2.213", "H 1.817 -3.543 -2.130", "H -2.899 0.286 0.359", "H -1.925 1.352 0.963", "H -0.158 2.097 -0.020", "H -1.224 3.234 -0.172", "H 2.034 -1.459 2.922", "H 1.937 -0.020 2.326", "H -2.620 -0.539 -1.607", "H -3.883 0.384 -1.736", "H 2.046 1.202 0.535", "H 2.605 2.060 1.722"], "saddle 1": ["O 0.107 -2.889 2.719", "In 0.471 -1.626 1.113", "O 2.517 -1.853 0.717", "O 2.836 -0.422 -1.499", "As -1.090 -1.544 -0.963", "O -2.529 1.140 -0.963", "O 0.396 0.383 1.776", "O -0.503 2.538 -2.019", "O -2.021 1.462 1.657", "O 1.441 1.704 -0.361", "H -0.837 -3.105 2.755", "H 2.741 -2.792 0.628", "H 2.278 -0.829 -2.177", "H 2.752 -1.024 -0.700", "H -1.959 -2.771 -0.978", "H -0.237 -1.789 -2.178", "H -2.415 1.291 0.020", "H -1.954 -0.116 -1.072", "H 0.882 0.508 2.605", "H 1.066 1.269 0.450", "H -0.565 3.501 -1.930", "H -1.832 1.720 -1.387", "H -2.610 0.955 2.235", "H -1.115 1.041 1.763", "H 0.233 2.261 -1.403", "H 1.947 0.986 -0.809"], "intermediate 1": ["O -0.646 -0.175 -1.564", "In 0.096 -0.957 0.230", "O -1.275 -2.057 1.370", "O -0.752 0.816 1.369", "As 1.165 -3.228 -1.039", "O 0.010 3.115 0.266", "O -0.554 2.349 -2.311", "O 1.947 -0.330 0.957", "O -3.273 -0.298 1.537", "O 2.594 2.212 0.546", "H -0.410 -0.769 -2.292", "H -1.385 -2.942 0.992", "H -2.644 -1.074 1.508", "H -0.558 1.711 0.963", "H 0.479 -3.731 -2.284", "H 1.244 -4.519 -0.265", "H -3.665 -0.317 2.422", "H -0.198 2.946 -0.686", "H 2.581 -3.161 -1.551", "H -0.609 1.377 -2.059", "H 2.639 -0.925 0.630", "H 0.970 2.895 0.355", "H 2.384 1.245 0.717", "H -1.445 2.588 -2.606", "H 3.032 2.523 1.352", "H -1.728 0.706 1.443"], "saddle 2": ["O 1.008 -1.454 -0.998", "In 0.423 -0.131 0.501", "O -1.592 -1.222 0.588", "O -0.543 1.661 0.939", "As -0.729 1.251 -2.519", "O 3.628 -0.096 2.273", "O -1.296 -2.489 -1.791", "O 1.105 -0.867 2.339", "O -3.103 1.028 0.688", "O 2.407 1.055 0.184", "H 1.481 -0.963 -1.687", "H -2.307 -0.533 0.606", "H -3.560 1.191 1.526", "H 3.823 0.456 3.045", "H -0.540 0.899 -3.990", "H -1.224 2.663 -2.813", "H -2.178 1.399 0.809", "H 2.705 -0.462 2.427", "H -2.134 0.668 -2.458", "H -0.365 -2.167 -1.607", "H 0.930 -1.817 2.408", "H -1.251 -3.456 -1.744", "H 2.268 2.009 0.296", "H -1.696 -1.734 -0.255", "H 3.004 0.775 0.934", "H -0.263 2.333 0.299"], "the products' complex": ["O -0.493 -0.067 2.184", "In -0.065 1.097 0.518", "O 0.362 0.151 -1.314", "O 2.164 1.098 1.112", "As -2.088 -2.427 -0.077", "O -1.817 0.938 -2.678", "O -2.327 1.177 -0.041", "O -0.122 3.151 0.448", "O 3.018 0.537 -1.411", "O 1.911 -0.980 2.842", "H -1.145 -0.740 1.927", "H 0.220 -0.804 -1.209", "H 2.047 0.324 -1.510", "H 2.287 0.345 1.746", "H -0.641 -2.787 -0.391", "H -2.376 -1.970 -1.502", "H 3.482 -0.300 -1.565", "H -0.953 0.596 -2.314", "H -2.592 -3.845 -0.327", "H 2.671 0.870 0.290", "H 0.757 3.500 0.659", "H -2.235 0.174 -3.104", "H 0.951 -0.732 2.698", "H -2.348 1.108 -1.035", "H 2.094 -0.781 3.772", "H -2.763 0.369 0.280"]}, "run_times": ["search by a learned potential (OrbMol-v2) plus a model of solvation (26 atoms): 715 s on 32 vCPUs (AMD EPYC).", "convergence of saddles, with the descents to their ends, by B3LYP-D4 in C-PCM water, in PySCF, 9 runs (26 atoms): 565 to 1,278 s each on 8 vCPUs (AMD EPYC, Intel Xeon).", "relaxation of the lowest candidates by B3LYP-D4 in C-PCM water, in PySCF, 5 runs (26 atoms): 136 to 736 s each on 8 vCPUs (AMD EPYC).", "search by a learned potential (OrbMol-v2) plus a model of solvation, 5 runs (11 to 26 atoms): 110 to 836 s each on 16 vCPUs (AMD EPYC).", "vibrations by B3LYP-D4 in C-PCM water, in PySCF, 6 runs (26 atoms): 909 to 1,321 s each on 16 vCPUs (AMD EPYC, Intel Xeon).", "def2-TZVPD single points in PySCF, in four functionals in SMD water, and in ωB97M-V also in C-PCM and a vacuum, 12 runs (3 to 26 atoms): 18 to 1,330 s each on 4 vCPUs (AMD EPYC, Intel Xeon).", "relaxation of the lowest candidates by B3LYP-D4 in C-PCM water, in PySCF, 5 runs (3 to 15 atoms): 17 to 184 s each on 4 vCPUs (AMD EPYC, Intel Xeon).", "vibrations by B3LYP-D4 in C-PCM water, in PySCF, 5 runs (3 to 15 atoms): 7 to 252 s each on 4 vCPUs (AMD EPYC).", "search by a learned potential (OrbMol-v2) plus a model of solvation, 3 runs (3 to 10 atoms): 10 to 211 s each on 4 vCPUs (AMD EPYC)."]}